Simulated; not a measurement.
{"formula": "CsFeAsF6", "space_group": "C2", "property": "electric field gradients and quadrupole couplings", "method": {"name": "r²SCAN+U (U = 2.5 eV on Fe)", "program": "dft", "known_error": "In our tests on 74 crystals, none a known magnet or with a U, 83 quadrupole couplings lay typically 10% from the measured ones, but small ones can be far off, and in four salts with nearly degenerate d orbitals Fe's Mössbauer splittings were mostly 1.6 to 3 times too large."}, "notes": ["The gradients are for atoms at rest. Vzz is the tensor's principal value of largest size. A coupling is the size of eQVzz/h, for the isotope's tabulated quadrupole moment Q (Stone, IAEA, INDC(NDS)-0833, 2021). A site's number counts its element's sites in the structure's order.", "The gradients are those of the magnetic state, whose order, uneven filling of the orbitals or slight distortion can give a site a gradient or an asymmetry that the structure's symmetry forbids. Where it makes a site's atoms differ, the largest is given. An NQR line leaves out the hyperfine field of that order, which would split it.", "The remaining notes are on the crystal's structure and ground state.", "In our tests on five chlorides and bromides, the gap in r²SCAN with a U was up to 1.5 eV too narrow. We have tested no fluoride, whose gap may be several eV too narrow.", "r²SCAN+U can choose the wrong magnetic order, or give one to a crystal that really has none."], "caution": "The crystal's structure or ground state is in some doubt; see the notes after the results.", "structure": {"cell": {"a": 6.129, "b": 8.924, "c": 6.25, "beta": 91.88}, "sites": [["Cs", "2a", 0, 0, 0], ["Fe", "2b", 0, 0.686, 0.5], ["As", "2b", 0, 0.3209, 0.5], ["F", "4c", 0.1101, 0.4714, 0.6657], ["F", "4c", 0.2305, 0.8376, 0.6632], ["F", "4c", 0.2074, 0.6978, 0.2777]], "relaxed_in": "r²SCAN+U (U = 2.5 eV on Fe)", "starting_structure": "a calculated one from the Alexandria database"}, "values": {"sites": {"Cs": {"Vzz_1e21_V_per_m2": -8.33, "asymmetry": 0.13, "isotope": "133Cs", "quadrupole_coupling_size_MHz": 0.691, "highest_NQR_line_MHz": 0.148}, "Fe": {"Vzz_1e21_V_per_m2": 8.97, "asymmetry": 0.03}, "As": {"Vzz_1e21_V_per_m2": -19.3, "asymmetry": 0.27, "Vzz_axis": "along b", "isotope": "75As", "quadrupole_coupling_size_MHz": 145, "highest_NQR_line_MHz": 73.3}, "F1": {"Vzz_1e21_V_per_m2": 15.1, "asymmetry": 0.27}, "F2": {"Vzz_1e21_V_per_m2": 8.78, "asymmetry": 0.47}, "F3": {"Vzz_1e21_V_per_m2": 4.97, "asymmetry": 0.63}}}, "ground_state": {"method": "r²SCAN+U", "program": "dft", "energy_above_hull_meV_per_atom": 118, "magnetic_order": "ferromagnetic", "kind_of_order_is_decided_in_this_method": false}, "notes_on_the_results": {"notes": ["By Löwdin's projections, As's p orbital along the axis of Vzz holds 0.70 electrons, and the two across it 0.50 each on average. These counts move charge from anions to cations, so they compare only between sites with like neighbours, and to about 0.03 electron. In our tests such counts followed large changes of a gradient, but not always those of about 10%.", "The remaining notes are on the crystal's structure and ground state.", "The magnetic order is undecided, since the lowest states are too close to rank with confidence.", "The electrons with a U may settle in several states, and this is the lowest that a search found in this cell."]}, "run_times": {"this_property": ["r²SCAN+U single point with electric field gradients (9 atoms, 216 k-points, spin-polarised): 31 s on 16 vCPUs (Intel Xeon).", "r²SCAN+U single point (9 atoms, 216 k-points, spin-polarised): 26 s on 16 vCPUs (Intel Xeon).", "Together these used 15 vCPU-minutes."]}}